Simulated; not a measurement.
{"formula": "Mg2C", "space_group": "Fm-3m", "property": "effective masses", "method": {"name": "r²SCAN without spin–orbit coupling or phonons, as the bare bands' conductivity masses, averaged over each edge's carriers at 300 K", "program": "The DFT code and BoltzTraP2 26.3.1", "known_error": "In our tests against HSE06 with spin–orbit coupling, r²SCAN's mean masses were 8% off for the electrons of 12 semiconductors and 13% off for the holes of nine, which were mostly too light."}, "notes": ["The distance to the next band is the least at one k-point, among the states within 0.1 eV of the edge.", "The remaining notes are on the crystal's structure and ground state.", "The gap in r²SCAN is typically 20 to 30% too narrow, by our tests."], "structure": {"cell": {"a": 5.422}, "sites": [["Mg", "8c", 0.25, 0.25, 0.25], ["C", "4a", 0, 0, 0]], "relaxed_in": "r²SCAN", "starting_structure": "a calculated one from the Materials Cloud three-dimensional crystals database, as copied in the data set Massive Atomic Diversity"}, "values": {"electron_mass_mₑ": 0.28, "electron_density_of_states_mass_mₑ": 0.6, "effective_density_of_conduction_states_at_300_K_per_cm3": 1.2e+19, "conduction_bottom_at": "X", "distance_to_the_next_conduction_band_eV": 3.61, "hole_mass_mₑ": 0.89, "hole_density_of_states_mass_mₑ": 6.0, "effective_density_of_valence_states_at_300_K_per_cm3": 3.7e+20, "valence_top_at": "Γ", "distance_to_the_next_valence_band_eV": 0.0}, "ground_state": {"method": "r²SCAN", "program": "dft", "energy_above_hull_meV_per_atom": 161, "magnetic_order": "none"}, "notes_on_the_results": {"notes": ["Three bands meet at the valence top."]}, "run_times": {"this_property": ["r²SCAN single point with band energies, 7 runs (3 atoms, 6×6×6 k-mesh): from 2 s (bands at 56 k-points) to 5 s (bands at 320 k-points) on 4 vCPUs (AMD EPYC), summing to 22 s.", "BoltzTraP2, band interpolation and Boltzmann transport (3 atoms, 4 bands, 692 irreducible k-points): 82 s on 4 vCPUs (Intel Xeon).", "Together these used 6.9 vCPU-minutes."]}}